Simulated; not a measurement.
{"formula": "Ni3Pt4Al", "space_group": "I4/mmm", "property": "orbital make-up of the electronic states", "method": {"name": "r²SCAN, with Löwdin's projections of the states", "program": "our DFT code", "known_error": "In our tests on 61 crystals, our DFT code and VASP agreed within 0.05 eV on a centre and 1 point on a share nine times in ten, but another choice of orbitals often changes a share by 10 to 60% of itself, and typically moves a centre by 0.1 eV, or by 0.3 for an early metal's d and 0.7 for a metal's p."}, "notes": ["Our DFT code projects the states on free atoms' orbitals, made orthogonal by Löwdin's method, and our own script averages over energy, so counts and shares are approximate.", "A shell's centre is the mean energy of the middle 80% of its filled states, over all its element's atoms, and its marks are the means around their 10% and 90% points. Its count includes its share of the bonds, so a formally empty shell has one too.", "Energies are from the Fermi level, and states are counted down to −12 eV, or −17 for Al 3p. A shell may have gaps between its marks, so its centre is a mean and needn't be a level. Weight in a distant band can pull a mark far out, and the centre too.", "Densities of states are of both spins, and are converged to about 5%, except beside narrow peaks and in dips. Those at the Fermi level are averaged over about 0.1 eV, so beside a steep edge they take in its tail.", "The rest of the states lies in shells that aren't named, such as most elements' outer s, or in no orbital, as between the atoms. Most metals' empty p shells aren't projected on, so their neighbours' counts and shares take in part of that weight.", "These states are calculated without spin–orbit coupling, which would split Pt 5d.", "The remaining notes are on the crystal's structure and ground state.", "r²SCAN can give a metal moments that are too large, or that the real one lacks, and can choose the wrong order."], "values": {"filled_shells": {"Ni 3d": {"electrons_per_atom": 8.7, "centre_eV": -2.0, "lower_mark_eV": -4.4, "upper_mark_eV": -0.6}, "Pt 5d": {"electrons_per_atom": 9.0, "centre_eV": -3.83, "lower_mark_eV": -6.1, "upper_mark_eV": -1.2}, "Al 3p": {"electrons_per_atom": 2.3, "centre_eV": -4.91, "lower_mark_eV": -7.9, "upper_mark_eV": -1.5}}, "states_at_the_fermi_level_per_eV_per_atom": 0.79, "mean_states_per_eV_per_atom_in_ranges_from_the_fermi_level": {"−1.5 to 0 eV": 1.36, "−0.3 to 0 eV": 0.79, "0 to 0.3 eV": 0.94, "0 to 1.5 eV": 0.49}, "shares_at_the_fermi_level_percent": {"Ni 3d": 59, "Pt 5d": 29, "Al 3p": 3, "the rest": 10}, "states_at_the_fermi_level_per_eV_per_atom_of_its_element": {"Ni 3d": 1.23, "Pt 5d": 0.45, "Al 3p": 0.16}}, "structure": {"cell": {"a": 3.871, "c": 14.253}, "sites": [["Ni", "2a", 0, 0, 0], ["Ni", "4e", 0, 0, 0.2487], ["Pt", "8g", 0, 0.5, 0.1251], ["Al", "2b", 0, 0, 0.5]], "relaxed_in": "r²SCAN", "starting_structure": "a calculated one from the Alexandria database"}, "ground_state": {"method": "r²SCAN", "program": "our DFT code", "energy_above_hull_meV_per_atom": 6, "magnetic_order": "ferromagnetic"}, "notes_on_the_results": {"notes": ["Within 1.5 eV of the Fermi level the density of states, per eV and atom and averaged over about 0.1 eV, is highest (2.03) at −1.40 eV. Within 1.5 eV of the Fermi level it is lowest (0.25) at the upper end of that range."]}, "run_times": {"this_property": ["Our DFT code, r²SCAN single point with density of states (8 atoms, 10×10×10 k-mesh, 18×18×18 k-mesh for the density of states, spin-polarised): 66 s on 16 vCPUs (AMD EPYC)."]}}